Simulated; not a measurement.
{"formula": "FrNiO2", "space_group": "C2/m", "property": "orbital make-up of the electronic states", "method": {"name": "r²SCAN+U (U = 2.4 eV on Ni), with Löwdin's projections of the states", "program": "our DFT code", "known_error": "In our tests on eleven compounds of Cr to Ni, VASP's U, which acts on other orbitals than our DFT code's, gave the d states 1 to 9 points more of the valence edge, in one made the lowest empty state another band's, and moved the d states' centre up by up to 0.4 eV and the anion's p down by up to 0.6 in the five where those were compared, while another choice of orbitals often changes a share by 10 to 60% of itself."}, "notes": ["Our DFT code projects the states on free atoms' orbitals, made orthogonal by Löwdin's method, and our own script averages over energy, so counts and shares are approximate.", "A shell's centre is the mean energy of the middle 80% of its filled states, over all its element's atoms, and its marks are the means around their 10% and 90% points. Its count includes its share of the bonds, so a formally empty shell has one too.", "What a shell has below the lowest energy that is counted, as in the 2s bands of N, O and F, is left out, so its count can be short.", "Energies are from the valence-band top, and states are counted down to −12 eV. A shell may have gaps between its marks, so its centre is a mean and needn't be a level. Weight in a distant band can pull a mark far out, and the centre too.", "The U lowers the filled states of the shell that it acts on and raises the empty ones, so these figures depend on its size.", "The shares of the highest filled and the lowest empty state are means over any states that are degenerate with them. Those within 0.3 eV can differ, since a flatter band nearby can outweigh that state.", "The rest of the states lies in shells that aren't named, such as most elements' outer s, or in no orbital, as between the atoms. Most metals' empty p shells aren't projected on, so their neighbours' counts and shares take in part of that weight.", "The values leave out spin–orbit coupling.", "The remaining notes are on the crystal's structure and ground state.", "Rough estimates, from structures that learned potentials relaxed, put some other structures of this formula higher, and DFT didn't calculate them.", "Nearly all the compounds of Fr from which the hull is built are copies of like elements' compounds, so a missing competing phase is likelier than usual.", "In our tests on oxides, the gap in r²SCAN with a U missed measured ones by 0.5 eV on average, and was about as often too wide as too narrow.", "r²SCAN+U can choose the wrong magnetic order, or give one to a crystal that really has none."], "caution": "The crystal's structure or ground state is in some doubt; see the notes after the results.", "values": {"filled_shells": {"Ni 3d": {"electrons_per_atom": 8.1, "centre_eV": -2.92, "lower_mark_eV": -5.0, "upper_mark_eV": -0.6}, "O 2p": {"electrons_per_atom": 5.0, "centre_eV": -2.13, "lower_mark_eV": -5.0, "upper_mark_eV": -0.4}}, "shares_within_0.3_eV_of_the_valence_band_top_percent": {"O 2p": 68, "Ni 3d": 29, "the rest": 3}, "shares_within_0.3_eV_of_the_conduction_band_bottom_percent": {"Ni 3d": 71, "O 2p": 26, "the rest": 2}, "shares_of_the_highest_filled_state_percent": {"O 2p": 66, "Ni 3d": 30, "the rest": 4}, "shares_of_the_lowest_empty_state_percent": {"Ni 3d": 75, "O 2p": 23, "the rest": 3}}, "structure": {"cell": {"a": 12.273, "b": 5.538, "c": 5.412, "beta": 91.43}, "sites": [["Fr", "4i", 0.1812, 0, 0.2443], ["Ni", "4i", 0.4987, 0, 0.25], ["O", "4i", 0.401, 0, 0.0011], ["O", "4i", 0.4013, 0, 0.5062]], "relaxed_in": "r²SCAN+U (U = 2.4 eV on Ni)", "starting_structure": "a guess, made by putting other elements into another crystal's structure, with its cell estimated from like compounds, by learned potentials and a fit to DFT's volumes"}, "ground_state": {"method": "r²SCAN+U", "program": "our DFT code", "energy_above_hull_meV_per_atom": 0, "magnetic_order": "antiferromagnetic", "kind_of_order_is_decided_in_this_method": false}, "notes_on_the_results": {"notes": ["The remaining notes are on the crystal's structure and ground state.", "The magnetic order is undecided, since the lowest states are too close to rank with confidence.", "The gap depends on the order: in r²SCAN+U and on the same k-points, another state, with a net moment of 1.0 μB per formula unit, has a gap that is 0.10 eV narrower.", "The electrons with a U may settle in several states, and this is the lowest that a search found in this cell."]}, "run_times": {"this_property": ["Our DFT code, r²SCAN+U single point with density of states (16 atoms, 60 k-points, 540-point k-mesh for the density of states, spin-polarised): 3.4 min on 16 vCPUs (AMD EPYC)."]}}